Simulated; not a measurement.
{"formula": "Ba2TiVO6", "space_group": "I4/mmm", "property": "orbital make-up of the electronic states", "method": {"name": "r²SCAN+U (U = 1.4 eV on Ti and 1 eV on V), with Löwdin's projections of the states", "program": "our DFT code", "known_error": "In our tests on eleven compounds of Cr to Ni, VASP's U, which acts on other orbitals than our DFT code's, gave the d states 1 to 9 points more of the valence edge, in one made the lowest empty state another band's, and moved the d states' centre up by up to 0.4 eV and the anion's p down by up to 0.6 in the five where those were compared, while another choice of orbitals often changes a share by 10 to 60% of itself."}, "notes": ["Our DFT code projects the states on free atoms' orbitals, made orthogonal by Löwdin's method, and our own script averages over energy, so counts and shares are approximate.", "A shell's centre is the mean energy of the middle 80% of its filled states, over all its element's atoms, and its marks are the means around their 10% and 90% points. Its count includes its share of the bonds, so a formally empty shell has one too.", "What a shell has below the lowest energy that is counted, as in the 2s bands of N, O and F, is left out, so its count can be short.", "Energies are from the valence-band top, and states are counted down to −12 eV, or −17 for Ba 5p. A shell may have gaps between its marks, so its centre is a mean and needn't be a level. Weight in a distant band can pull a mark far out, and the centre too.", "The U lowers the filled states of the shell that it acts on and raises the empty ones, so these figures depend on its size.", "The shares of the highest filled and the lowest empty state are means over any states that are degenerate with them. Those within 0.3 eV can differ, since a flatter band nearby can outweigh that state.", "The rest of the states lies in shells that aren't named, such as most elements' outer s, or in no orbital, as between the atoms. Most metals' empty p shells aren't projected on, so their neighbours' counts and shares take in part of that weight.", "The empty d shell of Ba is projected on for the shares, and not for the counts.", "The d shell of Ba is wide enough to take in part of the neighbours' states, so its weight in the filled states can be too high.", "These states are calculated without spin–orbit coupling, which would split Ba 5p.", "The remaining notes are on the crystal's structure and ground state.", "r²SCAN+U can choose the wrong magnetic order, or give one to a crystal that really has none.", "A U can give moments to a compound with one d electron that really has none, as it does the metal SrVO₃, and VO₂, whose ions really pair."], "caution": "The crystal's structure or ground state is in some doubt; see the notes after the results.", "values": {"filled_shells": {"Ba 5p": {"electrons_per_atom": 5.9, "centre_eV": -10.93, "lower_mark_eV": -11.3, "upper_mark_eV": -8.8}, "Ti 3d": {"electrons_per_atom": 2.0, "centre_eV": -3.85, "lower_mark_eV": -5.4, "upper_mark_eV": -2.2}, "V 3d": {"electrons_per_atom": 3.0, "centre_eV": -3.36, "lower_mark_eV": -5.2, "upper_mark_eV": -0.1}, "O 2p": {"electrons_per_atom": 5.1, "centre_eV": -3.03, "lower_mark_eV": -5.0, "upper_mark_eV": -1.4}}, "shares_within_0.3_eV_of_the_valence_band_top_percent": {"V 3d": 57, "O 2p": 36, "Ti 3d": 3, "Ba 5d": 2, "the rest": 2}, "shares_within_0.3_eV_of_the_conduction_band_bottom_percent": {"V 3d": 62, "Ti 3d": 24, "O 2p": 12, "Ba 5d": 2, "the rest": 1}, "shares_of_the_highest_filled_state_percent": {"V 3d": 51, "O 2p": 45, "Ti 3d": 2, "Ba 5d": 1, "the rest": 2}, "shares_of_the_lowest_empty_state_percent": {"V 3d": 62, "Ti 3d": 26, "O 2p": 9, "Ba 5d": 2, "the rest": 1}}, "structure": {"cell": {"a": 5.67, "c": 7.851}, "sites": [["Ba", "4d", 0, 0.5, 0.25], ["Ti", "2a", 0, 0, 0], ["V", "2b", 0, 0, 0.5], ["O", "4e", 0, 0, 0.263], ["O", "8h", 0.2454, 0.2454, 0]], "relaxed_in": "r²SCAN+U (U = 1.4 eV on Ti and 1 eV on V)", "starting_structure": "a calculated one from the Alexandria database"}, "ground_state": {"method": "r²SCAN+U", "program": "our DFT code", "energy_above_hull_meV_per_atom": 46, "magnetic_order": "antiferromagnetic"}, "notes_on_the_results": {"notes": ["The highest energy at which Ba 5p holds most of the states is −10.52 eV, and the next band begins 4.60 eV above that.", "The remaining notes are on the crystal's structure and ground state.", "The lowest calculated mixture of competing phases rests on the fitted energy of V, with which that metal's compounds are usually off by 0.1 eV for each of its atoms, and seldom by over 0.3. Alloys and other metal-rich compounds of V are left out in r²SCAN+U, and one of them might lower the mixture.", "The electrons with a U may settle in several states, and this is the lowest that a search found in this cell."]}, "run_times": {"this_property": ["Our DFT code, r²SCAN+U single point with density of states, 2 runs (20 atoms, 100 k-points, 700-point k-mesh for the density of states, spin-polarised): 65 to 69 s each on 16 vCPUs (AMD EPYC).", "Of these, the runs added for the analysis of the shells (methods run: r²SCAN+U) used 17 vCPU-minutes.", "Of these, the runs added for the analysis of the band edges (methods run: r²SCAN+U) used 18 vCPU-minutes.", "A calculation may also rest on runs that weren't added for it."]}}